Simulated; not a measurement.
{"formula": "LaNbO4", "space_group": "C2/c", "property": "core-level shift in X-ray photoemission", "of": {"line": "O 1s", "reference": "IrO₂, in space group 136"}, "method": {"name": "r²SCAN without spin–orbit coupling, with a core electron taken out of one atom in a supercell of 72 atoms, and the valence electrons relaxed (ΔSCF). Our own script subtracts the reference crystal's result", "program": "VASP 6.6.1, with our DFT code and pydefect 0.10.1 for a charged supercell's images", "known_error": "In our tests on 16 lines of oxides with a gap, 11 shifts were 0.4 to 1.5 eV above the measured ones, by 1.1 on average, and the others, which were Ti's and those of the narrow-gap Bi₂O₂Se, were up to 0.8 below them."}, "notes": ["The hole leaves the supercell charged. The screening part includes a correction of +0.47 eV for its periodic images, with the electrons' permittivity of 4.2 to 4.6 that our DFT code gives in r²SCAN.", "Counted from the valence band's top, as the known error's measurements of such crystals are too, a shift tells as much of that top as of the atom's charge. Counted from the Fermi level, as most spectra are, the line would lie higher by up to that top's real distance from the conduction band. The top is r²SCAN's, whose error differs between kinds of state, so a small shift between two crystals with unlike tops may be the functional's.", "The sites of O are numbered as the structure lists them, and a value without a site is the mean over its atoms.", "A positive shift is a higher binding energy than the reference's. The initial-state part is from the level's depth in the ground state, and the screening part is positive where the hole is screened less well than in the reference. Satellites, vibrations and surfaces are left out.", "The level's depth is from the crystal's own cell, and the screening part from two runs of the supercell with the same settings, with the hole and without. There the hole's atom is a species of its own, and the others may have softer PAW files.", "The reference was calculated at its measured structure.", "The remaining notes are on the crystal's structure and ground state.", "In a wide-gap oxide of Ti, V, Nb, Ta, Mo or W, the gap in r²SCAN is typically 0 to 15% below the measured edge of absorption, by our tests."], "values": {"binding_energy_from_the_valence_band_top_eV": 527.66, "binding_energy_shift_eV": -2.34, "initial_state_part_eV": -3.66, "screening_part_eV": 1.33, "binding_energy_from_the_valence_band_top_by_site_eV": {"O1": 527.67, "O2": 527.65}, "binding_energy_shift_by_site_eV": {"O1": -2.33, "O2": -2.35}, "initial_state_part_by_site_eV": {"O1": -3.65, "O2": -3.67}, "screening_part_by_site_eV": {"O1": 1.32, "O2": 1.33}, "counted_from": "the valence band's top", "reference_counted_from": "the Fermi level"}, "structure": {"cell": {"a": 7.4, "b": 11.562, "c": 5.24, "beta": 131.51}, "sites": [["La", "4e", 0, 0.1287, 0.25], ["Nb", "4e", 0, 0.6069, 0.25], ["O", "8f", 0.1496, 0.2949, 0.6601], ["O", "8f", 0.2385, 0.4665, 0.1791]], "relaxed_in": "r²SCAN", "starting_structure": "a measured one from the Crystallography Open Database"}, "ground_state": {"method": "r²SCAN", "program": "our DFT code", "energy_above_hull_meV_per_atom": 0, "magnetic_order": "none"}, "run_times": {"this_property": ["Our DFT code, r²SCAN DFPT permittivity and Born charges with their ground state (12 atoms, 60 k-points, 96-point k-mesh for the field's response in a reduced basis): 73 s on 16 vCPUs (AMD EPYC).", "pydefect, image-charge correction: 2 s on 4 vCPUs (AMD EPYC).", "Its runs, timed or not, include those on its reference."]}}